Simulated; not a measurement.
{"formula": "Mo6Mn6P7", "space_group": "P-6", "property": "electric field gradients and quadrupole couplings", "method": {"name": "r²SCAN", "program": "dft", "known_error": "In our tests on 74 crystals, none a known magnet or with a U, 83 quadrupole couplings lay typically 10% from the measured ones, but small ones can be far off, and in four salts with nearly degenerate d orbitals Fe's Mössbauer splittings were mostly 1.6 to 3 times too large."}, "notes": ["The gradients are for atoms at rest. Vzz is the tensor's principal value of largest size. A coupling is the size of eQVzz/h, for the isotope's tabulated quadrupole moment Q (Stone, IAEA, INDC(NDS)-0833, 2021). A site's number counts its element's sites in the structure's order.", "The remaining notes are on the crystal's structure and ground state.", "r²SCAN can give a metal moments that are too large, or that the real one lacks, and can choose the wrong order."], "caution": "The crystal's structure or ground state is in some doubt; see the notes after the results.", "values": {"sites": {"Mo1": {"Vzz_1e21_V_per_m2": -7.43, "asymmetry": 0.61, "isotope": "95Mo", "quadrupole_coupling_size_MHz": 3.95, "highest_NQR_line_MHz": 1.11}, "Mo2": {"Vzz_1e21_V_per_m2": -8.19, "asymmetry": 0.49, "isotope": "95Mo", "quadrupole_coupling_size_MHz": 4.36, "highest_NQR_line_MHz": 1.25}, "Mn1": {"Vzz_1e21_V_per_m2": 2.38, "asymmetry": 0.25, "Vzz_axis": "at right angles to c", "isotope": "55Mn", "quadrupole_coupling_size_MHz": 19.0, "highest_NQR_line_MHz": 5.62}, "Mn2": {"Vzz_1e21_V_per_m2": 1.39, "asymmetry": 0.53, "Vzz_axis": "at right angles to c", "isotope": "55Mn", "quadrupole_coupling_size_MHz": 11.1, "highest_NQR_line_MHz": 3.17}, "P1": {"Vzz_1e21_V_per_m2": 2.79, "asymmetry": 0.09}, "P2": {"Vzz_1e21_V_per_m2": 2.62, "asymmetry": 0.62}, "P3": {"Vzz_1e21_V_per_m2": 2.42, "asymmetry": 0.04}}}, "structure": {"cell": {"a": 9.462, "c": 3.364}, "sites": [["Mo", "3j", 0.1347, 0.498, 0], ["Mo", "3k", 0.5026, 0.364, 0.5], ["Mn", "3j", 0.0171, 0.7646, 0], ["Mn", "3k", 0.2198, 0.0157, 0.5], ["P", "1a", 0, 0, 0], ["P", "3j", 0.4446, 0.1532, 0], ["P", "3k", 0.1553, 0.7031, 0.5]], "relaxed_in": "r²SCAN", "starting_structure": "a calculated one from the Materials Project"}, "ground_state": {"method": "r²SCAN", "program": "dft", "energy_above_hull_meV_per_atom": 0, "magnetic_order": "antiferromagnetic"}, "notes_on_the_results": {"notes": ["By Löwdin's projections, Mn1's d orbitals hold 5.80 electrons, and dxy + dx²−y² − (dxz + dyz)/2 − dz² is +0.07, with z along the axis of Vzz; Mn2's d orbitals hold 5.63 electrons, and dxy + dx²−y² − (dxz + dyz)/2 − dz² is +0.03, with z along the axis of Vzz. These counts move charge from anions to cations, so they compare only between sites with like neighbours, and to about 0.03 electron. A positive imbalance makes Vzz more positive, but uneven p orbitals, which aren't counted, often outweigh it.", "At Mo1, Mo2, P1, P2 and P3, a coarser mesh of k-points may change the gradient by up to a quarter, or by 0.04 × 10²¹ V/m² where it is small.", "The gradients are those of the magnetic state, whose order, uneven filling of the orbitals or slight distortion can give a site a gradient or an asymmetry that the structure's symmetry forbids. Where it makes a site's atoms differ, the largest is given. Vzz runs from +1.84 to +2.38 at Mn1, from +1.16 to +1.39 at Mn2, from −7.43 to −7.01 at Mo1, from −8.19 to −7.79 at Mo2 and from +2.44 to +2.62 at P2. An NQR line leaves out the hyperfine field of that order, which would split it.", "The remaining notes are on the crystal's structure and ground state.", "In its magnetic order, a distortion shifts atoms by up to 0.02 Å, which is averaged out in the structure that is given."]}, "run_times": {"this_property": ["r²SCAN single point with electric field gradients, 2 runs (38 atoms, spin-polarised): 4.7 min (108 k-points) and 7.4 min (192 k-points) on 16 vCPUs (AMD EPYC).", "r²SCAN single point (38 atoms, 176 k-points, spin-polarised): 8.7 min on 16 vCPUs (AMD EPYC).", "Together these used 5.5 vCPU-hours."]}}